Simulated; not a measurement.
{"formula": "Hf2TeS6", "space_group": "C2/m", "property": "point defect", "of": {"defect": "F on S's site", "site": ["S", "4i", 0.4932, 0, 0.7389]}, "method": {"name": "r²SCAN+rVV10 supercell at one k-point, searched from several starting structures in PBEsol, corrected for its size, and set against HSE06's band edges", "program": "VASP 6.6.1, with our DFT code for the band edges and the permittivity, and pydefect 0.10.1 for the correction"}, "notes": ["Charges from +1 to −1 were calculated, in a supercell of 54 atoms whose images lie 11.0 Å apart. There, at one mean-value k-point, away from Γ, VASP relaxed 13 defect structures with PBEsol, and then, with r²SCAN+rVV10, the best at each charge that the defect held. A relaxation stops, often at its first step in the second functional, once it is predicted to gain under 4 meV more in the first or 8 meV in the second, and that gain is counted. One that runs out of steps may have up to 50 meV left. The size correction (after Kumagai and Oba) uses a static permittivity of 5 to 137 by axis. Of three sites it is on the one that is lowest at a charge of +1, by 0.06 and 0.38 eV in PBEsol. Its other charges were started only there, and on another site its levels may differ.", "Only the nearest neighbours are listed, so longer bonds may be left out.", "The remaining notes are on the crystal's structure and ground state.", "The gap in r²SCAN+rVV10 is typically 20 to 30% too narrow, by our tests."], "caution": "Some of these results are doubtful; see the notes after them.", "values": {"host_band_gap_eV": 1.75, "stable_charges": [1, -1], "further_charges_may_be_stable": true, "transition_levels": [{"charges": "+1/-1", "above_valence_band_eV": 1.11, "below_conduction_band_eV": 0.64}], "formation_energy_with_fermi_level_at_valence_band_top_eV": {"+1": -0.05, "-1": 2.17}, "formation_energy_with_fermi_level_in_mid_gap_eV": 0.83, "growth_for_these_energies": {"favours_the_defect": "most", "chemical_potentials_from_elements_at_0_K_eV": {"F": -3.87, "S": -0.15}, "in_equilibrium_with": ["the phases into which the crystal would decompose, in its place", "solid HfS₃ from the Materials Project", "solid HfF₄ (structure by analogy)", "solid HfS₂ from the Materials Project"]}}, "structure": {"cell": {"a": 16.123, "b": 3.676, "c": 7.354, "beta": 102.36}, "sites": [["Hf", "4i", 0.3307, 0, 0.6625], ["Te", "2a", 0, 0, 0], ["S", "4i", 0.1673, 0, 0.0951], ["S", "4i", 0.1698, 0, 0.5785], ["S", "4i", 0.4932, 0, 0.7389]], "relaxed_in": "r²SCAN+rVV10", "starting_structure": "a calculated one from the Alexandria database"}, "ground_state": {"method": "r²SCAN+rVV10", "program": "our DFT code", "energy_above_hull_meV_per_atom": 71, "magnetic_order": "none"}, "notes_on_the_results": {"notes": ["Aligned by the mean electrostatic potential, HSE06's valence-band top lies 0.18 eV below r²SCAN+rVV10's, and its conduction-band bottom 0.22 eV above r²SCAN+rVV10's, whose gap is 1.36 eV with the supercell's settings. These values leave out spin–orbit coupling, which hardly changes the ground state's gap. Unless it is said below, a deep level stays put while those edges move, so its depth changes by that edge's shift.", "The level (+1/−1) takes more than one electron at once, but there the charge 0 lies 0.03 eV higher with its electron self-trapped (and its self-interaction taken out), so near that a negative U isn't shown.", "At a charge of +1, it has 1 Hf at 1.99 Å and 2 Te at 2.76 Å, where S had 1 Hf at 2.56 Å and 2 Te at 2.64 Å, and lies 0.6 Å off the site. At a charge of −1, it has 1 Hf at 1.93 Å, where S had 1 Hf at 2.56 Å and 2 Te at 2.64 Å (of which 2 Te are now 3.12 Å away), and lies 0.9 Å off the site.", "These energies put the crystal 71 meV per atom above its competing phases of other formulas, so it is taken as level with them, which narrows the chemical potentials' range or fixes them.", "The following capture's numbers are only for information, and aren't settled, since one of its two states is never stable. At a charge of 0 the defect can capture a hole from the valence-band top, which frees 1.15 eV. The atoms then move, by 4.8 amu^½ Å in mass-weighted distance, and give 0.92 eV to phonons, so the emission peaks at 0.22 eV. Of that relaxation, 0.23 eV is the correction for the cell's size, mostly for the ions' polarisation beyond it. The motion and its forces are only those within the cell. By the forces that set off that motion, the phonons' mean energy is 20 meV, and so the Huang–Rhys factor is 46. That makes the band 0.32 eV wide at half its height in the cold, and 0.53 eV at 300 K. The two states' parabolas cross 0.01 eV up, which is the classical barrier to capture without light. Any error in HSE06's gap passes into these energies. This capture is at the level (+1/0), 1.15 eV above the valence-band top and 0.61 eV below the conduction-band bottom. That isn't among the levels above, since the state at a charge of 0 misses being stable by 0.03 eV where it comes nearest. In that state the electron traps itself. 40% of its orbital is on one Te, with 30% in all on two S, up to 5.5 Å away. The Te's 5 bonds to S, of 2.41 to 2.70 Å, change by between −0.05 and +0.43 Å. The Te moves 0.22 Å relative to those neighbours. Another bond of 2.82 Å, between one S and one Te, shortens by 0.25 Å.", "With the Fermi level at the valence-band top, the formation energy is 1.10 eV at a charge of 0. By these runs that charge is never stable.", "F₂ is taken as no richer than at 1000 K and 1 bar, and all else is at 0 K. With the Fermi level less than 0.05 eV above the valence-band top its energy is below zero, so it would form until it had pushed the Fermi level back. No growth is in equilibrium with so unstable a crystal. Its own atoms' chemical potentials are on average 0.07 eV higher than those that are used, and one element's may be many times that, which would shift the formation energies, but not the levels."], "on_the_method": {"known_error": "Twenty donors' levels were 0.15 eV from measured ones on average, but the seven deeper than 0.1 eV were 0.4 off and the worst 1.4; formation energies were 0.5 eV off for Schottky and Frenkel pairs, nearly all in halides, and a like calculation of neutral oxygen vacancies was 0.8 eV off."}}, "run_times": {"this_property": ["Our DFT code, r²SCAN single point, 2 runs (9 atoms): 9 s (36 k-points) and 13 s (200 k-points) on 4 vCPUs (AMD EPYC).", "Our DFT code, r²SCAN single point with band energies, 3 runs (9 atoms, 36 k-points): from 11 s (bands at 25 k-points) to 22 s (bands at 110 k-points) on 4 vCPUs (AMD EPYC), summing to 48 s.", "Our DFT code, HSE06 single point with band energies (9 atoms, 80 k-points, bands at 4 k-points): 97 s on 16 vCPUs (AMD EPYC).", "Our DFT code, r²SCAN single point with band energies (9 atoms, 96 k-points, bands at 4 k-points): 18 s on 4 vCPUs (Intel Xeon).", "Our DFT code, r²SCAN DFPT Γ-point phonons, permittivity and Born charges with their ground state (9 atoms, 80 k-points, further k-points of its own for the field's response): 38 s on 16 vCPUs (AMD EPYC).", "Our DFT code, r²SCAN DFPT Γ-point phonons with their ground state (9 atoms, 288 k-points): 74 s on 16 vCPUs (Intel Xeon).", "pydefect, finite-size charge corrections, 15 runs: 3 to 4 s each on 4 vCPUs (AMD EPYC), summing to 56 s.", "Its runs, timed or not, include those on the perfect crystal, and any on an element, but not those behind its hull of competing phases."]}}